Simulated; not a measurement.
{"formula": "Ba2Cu2US5", "space_group": "C2/m", "property": "refractive index and optical absorption", "method": {"name": "r²SCAN by independent particles, moved to HSE06's gap, without excitons, local fields, phonons or spin–orbit coupling", "program": "dft", "known_error": "We have no test on magnets, and in our tests on 54 other crystals with direct gaps over 1.2 eV, it missed the refractive index measured below the gap by 3% on average."}, "notes": ["Spin–orbit coupling, which is left out, splits a partly filled f shell, and may change the gap and this spectrum markedly.", "The onsets share the error of HSE06's gap. We have no test on such magnets, and in our tests on four magnetic dioxides of actinides HSE06 missed the measured gap by 0.3 eV on average.", "Coordinates of k are in the reciprocal axes of the conventional cell.", "The remaining notes are on the crystal's structure and ground state.", "A partly filled 5f shell has several states in r²SCAN, and a calculation can end in one that is up to 0.1 eV per atom above the lowest, with another gap and another ranking of the magnetic orders.", "The ground state's moments on uranium are the spins alone, without the orbital moments that spin–orbit coupling brings. The real moments on uranium, and their order, may be quite different, or they may vanish.", "r²SCAN puts the filled 5f levels of uranium too high and the empty ones too low, so the real gap may be much wider than r²SCAN's.", "r²SCAN can choose the wrong magnetic order, or give one to a crystal that really has none."], "caution": "The crystal's structure or ground state is in some doubt; see the notes after the results.", "values": {"refractive_index_at_long_wavelengths": 2.5, "electronic_permittivity": 6.24, "refractive_index_at_589_nm": 2.82, "refractive_index_at_589_nm_by_polarisation": {"at 10° from a": 2.6, "at 16° from c": 2.85, "along b": 3.0}, "birefringence_at_long_wavelengths": 0.2, "birefringence_at_589_nm": 0.399, "abbe_number": null, "onset_of_direct_absorption_at_1_per_μm_eV": 1.88, "onset_above_band_gap_eV": 0.19, "onset_of_direct_absorption_at_10_per_μm_eV": 2.55, "direct_absorption_at_589_nm_per_μm": 2.4, "efficiency_of_an_ideal_solar_cell_0.5_μm_thick_by_direct_absorption_percent": 21.8}, "structure": {"cell": {"a": 13.632, "b": 4.087, "c": 9.367, "beta": 115.99}, "sites": [["Ba", "4i", 0.1765, 0, 0.6991], ["Cu", "4i", 0.4474, 0, 0.7022], ["U", "2a", 0, 0, 0], ["S", "2d", 0, 0.5, 0.5], ["S", "4i", 0.1433, 0, 0.3071], ["S", "4i", 0.3888, 0, 0.0653]], "relaxed_in": "r²SCAN", "starting_structure": "a calculated one from the Materials Project"}, "ground_state": {"method": "r²SCAN", "program": "dft", "energy_above_hull_meV_per_atom": 0, "magnetic_order": "ferromagnetic", "kind_of_order_is_decided_in_this_method": false}, "notes_on_the_results": {"notes": ["Every transition is moved up by 1.16 eV, which makes the least direct gap 1.82 eV, as in HSE06. The band gap in HSE06 is 1.69 eV, and without phonons nothing is absorbed between the two.", "The transition across r²SCAN's least direct gap, at the zone-boundary point k = (0, 0, 0.5), is forbidden or nearly so: its Kane energy 2|p|²/m is under 0.01 eV. No transition at that point up to 3.0 eV higher has a mean Kane energy of 1 eV.", "Some polarisation reaches 1 per μm at 1.86 eV, and at 2.21 eV all of them do, a spread of 0.35 eV. The first polarisation lies along b and the last at 30° from c, 90° apart.", "Up to 9 eV, the mean ε₂, smoothed, has a peak of 6.7 at 5.9 eV.", "Light of 589 nm lies above the direct gap, so the index there is the real part of a complex one, which we haven't tested and which can change fast with the wavelength. The mean index doesn't rise from 656 nm to 486, where it is 2.80 and 2.79, so it has no Abbe number.", "Sunlight (AM1.5G) offers 22.8 mA/cm² above the band gap of 1.69 eV, of which a film 500 nm thick on a mirror, with no reflection at its front, absorbs 17.1 by direct transitions. With only the radiative loss of a perfect absorber with that gap, a film's efficiency would be 21.8%. That is as uncertain as the absorption near the edge.", "The shift exceeds the gap that it corrects, so the strength of the absorption near the edge is uncertain. Where that absorption is strong, the index is uncertain too, even at long wavelengths. In a magnet one shift for all transitions is crude, and those within an ion's own shell, which colour many such crystals, are missing. With uranium, spin–orbit coupling could lower the edge by anything from almost nothing to about 1.2 eV, depending on which states form it. If p, d or f levels of uranium form a band edge, spin–orbit coupling mixes them, which can brighten a weak or forbidden transition, though not one that parity forbids, and can shrink the spread between polarisations. r²SCAN misplaces the f levels of uranium, so the transitions from or to them are unreliable.", "The remaining notes are on the crystal's structure and ground state.", "The magnetic order is undecided, since the lowest states are too close to rank with confidence.", "The magnetic order is in doubt, since the runs that ranked the orders may have filled the orbitals differently."]}, "run_times": {"this_property": ["HSE06 single point with band energies, 2 runs (10 atoms, 36 k-points, bands at 5 k-points, spin-polarised): 7.0 to 30 min each on 16 vCPUs (AMD EPYC).", "PBEsol+U single point, 2 runs (10 atoms, 16 k-points, spin-polarised): 10 to 54 s each on 4 vCPUs (AMD EPYC).", "PBEsol+U search for the lowest filling of the orbitals (10 atoms, 16 k-points, spin-polarised, light settings): 2.8 min on 4 vCPUs (AMD EPYC).", "r²SCAN single point with independent-particle optics, 2 runs (10 atoms, 189 k-points, spin-polarised): 46 s (1 k-point for the optics, 38 empty bands) and 6.2 min (66 empty bands) on 16 vCPUs (AMD EPYC).", "Together these used 12 vCPU-hours."]}}